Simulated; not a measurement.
{"formula": "Y4InSnO", "space_group": "Cmcm", "property": "plasma frequency and Fermi velocity", "method": {"name": "r²SCAN", "program": "The DFT code and BoltzTraP2 26.3.1", "known_error": "In our tests on 28 metals, its plasma frequencies missed the measured ones by 13% in the median and were mostly too high, most of all in the magnets Fe and FeSn, at 1.7 and 2.6 times the measured."}, "notes": ["BoltzTraP2 interpolated the bands from 268 irreducible k-points. The sums over the Fermi surface are at 300 K, without spin–orbit coupling. The plasma frequency is Drude's, unscreened. All electrons are taken to have one mean free path λ, which isn't calculated. Correlations that make electrons heavier are left out.", "These are the figures of the magnetic order that is given, and can change much with that order."], "caution": "The crystal's structure or ground state is in some doubt; see the notes after the results.", "values": {"plasma_frequency_eV": 1.69, "rms_fermi_velocity_1e5_m_per_s": 2.03, "resistivity_times_mean_free_path_1e-16_ohm_m2": 38.5, "lowest_plasma_frequency_eV": 1.54, "highest_plasma_frequency_eV": 1.92, "resistivity_times_mean_free_path_along_best_axis_1e-16_ohm_m2": 31.1, "resistivity_times_mean_free_path_along_worst_axis_1e-16_ohm_m2": 44.0, "spin_polarisation_of_current_percent": 45}, "structure": {"cell": {"a": 6.465, "b": 16.845, "c": 6.459}, "sites": [["Y", "4c", 0, 0.0705, 0.25], ["Y", "4c", 0, 0.4182, 0.25], ["Y", "8d", 0.25, 0.25, 0], ["In", "4c", 0, 0.8862, 0.25], ["Sn", "4c", 0, 0.611, 0.25], ["O", "4c", 0, 0.2696, 0.25]], "relaxed_in": "r²SCAN", "starting_structure": "a calculated one from the Alexandria database"}, "ground_state": {"method": "r²SCAN", "program": "dft", "energy_above_hull_meV_per_atom": 76, "magnetic_order": "ferromagnetic"}, "notes_on_the_results": {"notes": ["The plasma frequency is 1.92 eV along c, 1.60 along a and 1.54 along b, with a root mean square of 1.69.", "The resistivity times λ is 31.1 × 10⁻¹⁶ Ω m² along c, 43.5 along a and 44.0 along b, with a harmonic mean of 38.5.", "The mean plasma frequency is 1.44 eV for the majority spin and 0.89 eV for the minority spin, which add in squares. In these sums the two spins have 0.58 and 0.09 states per eV and atom, with root-mean-square velocities of 1.86 and 2.90 × 10⁵ m/s. With one relaxation time, the current's spin polarisation is 45%, in favour of the majority spin.", "The remaining notes are on the crystal's structure and ground state.", "DFT often gives a metal weak moments that the real one lacks, so this one's may not be real."]}, "run_times": {"this_property": ["r²SCAN single point with band energies, 5 runs (14 atoms, 256 k-points, spin-polarised): from 16 s (bands at 42 k-points) to 2.2 min (bands at 320 k-points) on 16 vCPUs, summing to 4.8 min.", "BoltzTraP2, band interpolation and Boltzmann transport, 3 runs (14 atoms, 15 bands): from 3 s (42 irreducible k-points) to 5 s (268 irreducible k-points) on 4 vCPUs (AMD EPYC), summing to 11 s.", "Together these used 78 vCPU-minutes."]}}